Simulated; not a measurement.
{"formula": "CaBrF", "space_group": "P4/nmm", "property": "refractive index and optical absorption", "method": {"name": "r²SCAN+rVV10 by independent particles, moved to HSE06's gap, without excitons, local fields, phonons or spin–orbit coupling", "program": "dft", "known_error": "In our tests on 54 crystals with direct gaps over 1.2 eV, it missed the refractive index measured below the gap by 3% on average, while Abbe numbers were about a quarter too high, and absorption near the edge was often only half the measured."}, "notes": ["Local fields would lower the index and the absorption most for light polarised perpendicular to its layers. In our tests on four layered semiconductors, that index less the one within the layers was 0.2 to 0.6 too high, so a large birefringence may be half the real one, and a small one many times too small or of the wrong sign.", "The onsets rest on HSE06's gap, which is too narrow in such halides, and leave out excitons, which lower a real edge and so take back part of that error. In our tests on five, that gap lay from 1.5 eV under the measured edge of absorption to 0.3 above it.", "The remaining notes are on the crystal's structure and ground state.", "The gap of a halide in r²SCAN+rVV10 is typically 25 to 35% too narrow, by our tests."], "caution": "Some of these results are doubtful; see the notes after them.", "structure": {"origin_choice": 2, "cell": {"a": 3.855, "c": 7.993}, "sites": [["Ca", "2c", 0.25, 0.25, 0.1642], ["Br", "2c", 0.25, 0.25, 0.6665], ["F", "2a", 0.75, 0.25, 0]], "relaxed_in": "r²SCAN+rVV10", "starting_structure": "a calculated one, made by putting other elements into a structure from the Materials Project or the Crystallography Open Database and relaxing it with the learned potential PET-OMat"}, "values": {"refractive_index_at_long_wavelengths": 1.76, "electronic_permittivity": 3.11, "refractive_index_at_589_nm": 1.79, "refractive_index_at_589_nm_by_polarisation": {"across c": 1.81, "along c": 1.75}, "birefringence_at_long_wavelengths": 0.06, "birefringence_at_589_nm": 0.064, "abbe_number": 44, "onset_of_direct_absorption_at_1_per_μm_eV": 6.78, "onset_above_band_gap_eV": 0.19, "onset_of_direct_absorption_at_10_per_μm_eV": 7.14, "direct_absorption_at_589_nm_per_μm": 0, "efficiency_of_an_ideal_solar_cell_0.5_μm_thick_by_direct_absorption_percent": 0.0}, "ground_state": {"method": "r²SCAN+rVV10", "program": "dft", "energy_above_hull_meV_per_atom": 0, "magnetic_order": "none"}, "notes_on_the_results": {"notes": ["Every transition is moved up by 0.86 eV, which makes the least direct gap 6.60 eV, as in HSE06. That is also its band gap, to within 0.02 eV.", "The transition across r²SCAN+rVV10's least direct gap, at Γ, is forbidden or nearly so: its Kane energy 2|p|²/m is under 0.01 eV. The first transition at that point whose mean Kane energy is 1 eV or more lies 0.32 eV higher.", "Some polarisation reaches 1 per μm at 6.76 eV, and at 6.90 eV all of them do, a spread of 0.14 eV. By axis, it is first reached at 6.76 eV across c and 6.90 eV along c.", "Up to 14 eV, the mean ε₂, smoothed by 0.1 eV, has peaks of 7.3 at 8.0 eV, 3.5 at 11.1 eV, 3.9 at 12.3 eV and 3.5 at 13.7 eV.", "Spin–orbit coupling, which is left out, narrows the least direct gap by 0.18 eV, and may move the onsets by as much."]}, "run_times": {"this_property": ["HSE06 single point with band energies (6 atoms, 75 k-points, bands at 4 k-points): 9 s on 16 vCPUs (AMD EPYC).", "r²SCAN+rVV10 single point with independent-particle optics (6 atoms, 128 k-points, 60 bands, k·p interpolation between the k-points): 22 s on 4 vCPUs (AMD EPYC).", "r²SCAN+rVV10 single point with independent-particle optics (6 atoms, 128 k-points, 1 k-point for the optics, 26 empty bands): 8 s on 4 vCPUs (AMD EPYC).", "Together these used 4.4 vCPU-minutes."]}}